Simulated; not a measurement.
{"formula": "Rb3Sb2Br9", "space_group": "P-3m1", "property": "relaxed structure and ground state", "method": {"name": "revPBE", "program": "dft", "in_general": "The crystal is relaxed with density functional theory in a plane-wave PAW code, using revPBE, a GGA functional, with spin. DFT starts from a learned potential's guess (PET-MAD or PET-OMat) where that lies near the starting structure, and from the starting structure too where the guess goes far. A few collinear magnetic orders are tried wherever a moment survives, and the relaxation keeps the starting symmetry unless such an order lowers it. All this is at 0 K, for perfectly ordered crystals, without zero-point energy, spin–orbit coupling, a Hubbard U or long-range dispersion forces."}, "values": {"volume_Å3_per_atom": 43.56, "density_g_per_cm3": 3.32, "formation_energy_eV_per_atom": -1.156, "band_gap_eV": 2.2, "least_direct_gap_eV": 2.2, "magnetic_order": "none"}, "structure": {"cell": {"a": 8.314, "c": 10.187}, "sites": [["Rb", "1a", 0, 0, 0], ["Rb", "2d", "1/3", "2/3", 0.3121], ["Sb", "2d", "1/3", "2/3", 0.8175], ["Br", "3e", 0.5, 0, 0], ["Br", "6i", 0.1768, 0.8232, 0.6728]], "relaxed_in": "revPBE", "starting_structure": "a calculated one from the Materials Project", "before_relaxation": {"space_group": "P-3m1", "cell": {"a": 7.853, "c": 9.705}, "sites": [["Rb", "1a", 0, 0, 0], ["Rb", "2d", "1/3", "2/3", 0.3326], ["Sb", "2d", "1/3", "2/3", 0.8093], ["Br", "3e", 0.5, 0, 0], ["Br", "6i", 0.1687, 0.8313, 0.6597]]}}, "notes_on_the_results": {"notes": ["Relaxed Rb₃Sb₂Br₉: space group P-3m1, 14 atoms in the primitive cell, 43.56 Å³ per atom, 3.32 g/cm³", "Neighbours: Rb1 has 12 Br (6 at 4.16 and 6 at 4.19 Å) [RbBr₁₂ cuboctahedron]. Rb2 has 12 Br (3 at 3.98, 6 at 4.16 and 3 at 4.31 Å) [RbBr₁₂ cuboctahedron]. Sb has 6 Br (3 at 2.69 and 3 at 3.04 Å). Br1 has 2 Sb at 3.04 Å (180° apart) and 4 Rb (2 at 3.98 and 2 at 4.16 Å). Br2 has 1 Sb at 2.69 Å and 4 Rb (2 at 4.16, 1 at 4.19 and 1 at 4.31 Å).", "Formation energy: −1.156 eV per atom, from bcc Rb (space group Im-3m), rhombohedral Sb (space group R-3m) and solid Br₂ (space group Cmce).", "Magnetism: no moments survive from a start with parallel spins.", "Band gap (revPBE): 2.20 eV, direct, at Γ."]}, "run_times": {"this_calculation": ["revPBE single point (14 atoms, 18 k-points, spin-polarised): 17 s on 4 vCPUs (Intel Xeon).", "revPBE relaxation (14 atoms, 18 k-points, 10 steps): 44 s on 4 vCPUs (Intel Xeon).", "revPBE relaxation (14 atoms, 100 k-points, 2 steps): 5 s on 16 vCPUs (AMD EPYC).", "revPBE single point with band energies, 2 runs (14 atoms, 18 k-points): 14 s (bands at 9 k-points) and 21 s (bands at 35 k-points) on 4 vCPUs (Intel Xeon).", "Together these used 7.7 vCPU-minutes."]}}